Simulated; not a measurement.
{"formula": "Li2CdUSe4", "space_group": "P2/m", "property": "magnetic ground state among collinear orders", "method": {"name": "r²SCAN", "program": "dft", "known_error": "On compounds of Ce, Yb and the actinides in our tests, it told rightly whether a magnet has a net moment or is an antiferromagnet in 29 of 41, and gave moments to 30 of 43 that have no magnetic order. Its competing phases and elements may have used any of our builds. Put on one zero, their energies agreed within 0.13 meV per atom in nine of ten, but about one magnetic run in fifty ended in another state."}, "notes": ["The moments are spins alone, and a site's is that within a sphere whose radius is about 0.4 of its atom's shortest bond.", "A label such as Se1 counts that element's sites, in the structure's order.", "A partly filled 5f shell has several states in r²SCAN, and a calculation can end in one that is up to 0.1 eV per atom above the lowest, with another gap and another ranking of the magnetic orders.", "The moments on uranium are the spins alone, without the orbital moment, which opposes the spin and is usually as large or larger. The real moments on uranium, and their order, may be quite different, or they may vanish.", "r²SCAN puts the filled 5f levels of uranium too high and the empty ones too low, so the real gap may be much wider than r²SCAN's."], "caution": "Some of these results are doubtful; see the notes after them.", "structure": {"cell": {"a": 6.858, "b": 4.093, "c": 6.909, "beta": 109.52}, "sites": [["Li", "1a", 0, 0, 0], ["Li", "1e", 0.5, 0.5, 0], ["Cd", "1f", 0, 0.5, 0.5], ["U", "1g", 0.5, 0, 0.5], ["Se", "2m", 0.2475, 0, 0.7458], ["Se", "2n", 0.2542, 0.5, 0.2402]], "relaxed_in": "r²SCAN", "starting_structure": "a calculated one from the Alexandria database"}, "values": {"magnetic_order": "ferromagnetic", "kind_of_order_is_decided_in_this_method": false, "net_moment_μB_per_formula_unit": 2.0, "magnetisation_T": 0.13, "site_moments_μB": {"U": 2.0, "Se1": -0.05, "Se2": -0.04}, "list_of_orders": [{"order": "spins opposed in all of the U–U pairs at 4.09 Å, none at 6.86 Å and none at 6.91 Å", "energy_meV_per_magnetic_atom": -6.2}, {"order": "spins opposed in all of the U–U pairs at 4.09 Å, half at 6.86 Å and half at 6.91 Å", "energy_meV_per_magnetic_atom": -5.7}, {"order": "spins opposed in all of the U–U pairs at 4.09 Å, all at 6.86 Å and none at 6.91 Å", "energy_meV_per_magnetic_atom": -5.5}, {"order": "spins opposed in all of the U–U pairs at 4.09 Å, half at 6.86 Å and none at 6.91 Å", "energy_meV_per_magnetic_atom": -5.3}, {"order": "parallel spins", "energy_meV_per_magnetic_atom": 0}]}, "ground_state": {"method": "r²SCAN", "program": "dft", "energy_above_hull_meV_per_atom": 35}, "notes_on_the_results": {"notes": ["By their coarse meshes of k-points, the list's energies can be several meV off.", "The magnetic order is undecided, since the states that were compared may fill their orbitals differently. The values are for the one that ends lowest.", "This is the lowest state found from 12 collinear starts. The list's distances and energies, per U, are from rougher runs with fewer k-points, on the structure relaxed from parallel spins. With the two compared states relaxed and with the full k-points, the best other state lies 15.1 meV per U higher. The gap depends on the magnetic order: on the k-points of the final runs in r²SCAN, an order with opposed spins at +15.1 meV per U has a gap about 0.3 eV wider than the given order's. The list leaves out further states, from −4.6 up.", "The list has an opposed order 6.2 meV per U below parallel spins, and no final run has, so they probably reached different fillings of the orbitals. So the order is in doubt, and the final runs' difference needn't be a coupling of the spins.", "Its bands and formation energy have no values with spin–orbit coupling, since the further runs for that didn't find the crystal's gap again, even without the coupling.", "The sizes of their spin moments in μB with the coupling, and in brackets without it, are: U 1.89 (2.02), net 1.91 (2.00) per formula unit."]}}